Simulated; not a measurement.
{"formula": "Cs4Au6S5", "space_group": "P31m", "property": "phonon spectrum", "method": {"name": "harmonic phonons by finite displacements in r²SCAN+rVV10", "program": "The DFT code for the forces and phonopy 4.13 for the interpolation, with our own scripts for the force constants and sums", "known_error": "In our tests of r²SCAN on insulators without moments, the highest optical frequency at Γ, without any longitudinal shift, was typically 1.3% from the measured one (91 crystals) and the entropy at 298 K 1.2% (62), with nine in ten within about 6 and 4%, but one soft polar mode was 30% too low."}, "notes": ["The force constants are from frozen waves at 4 distinct wavevectors, on a superlattice that is at least 10 Å across.", "The LO–TO splitting is from Born charges and ε∞ found by perturbation theory with r²SCAN.", "The optical frequencies at Γ are without the shift of the longitudinal modes.", "The sums over the modes are given whether or not the crystal survives to each temperature, and leave out anharmonicity and thermal expansion.", "An instability between the calculated wavevectors could be missed, as could a weak one to a uniform strain.", "The Debye temperature is that of a Debye spectrum with the same mean frequency, and can lie far from the usual one, which rests on the sound waves.", "The dispersion's lines are in the reciprocal axes of the conventional cell, and run from Γ up to the wave that doubles the primitive cell. A point with * is interpolated, which is least sure for the lowest branches, and can make a real mode imaginary. At ζ = 0 the longitudinal modes have their shift for that direction.", "The values leave out spin–orbit coupling.", "The remaining notes are on the crystal's structure and ground state.", "The gap in r²SCAN+rVV10 is typically 20 to 30% too narrow, by our tests.", "With spin–orbit coupling a gap in r²SCAN+rVV10 is usually too narrow, so it needn't be nearer the real one than the gap without."], "values": {"has_imaginary_modes": false, "highest_frequency_cm-1": 357, "optical_frequencies_at_gamma_cm-1": [29, 29, 31, 32, 34, 34, 50, 53, 53, 54, 54, 54, 59, 59, 61, 61, 62, 62, 68, 69, 69, 74, 74, 81, 85, 85, 88, 127, 127, 133, 304, 306, 306, 306, 313, 338, 338, 342, 342, 352, 352, 354], "highest_longitudinal_frequency_at_gamma_cm-1": 357, "frequencies_at_zone_boundary_cm-1": {"M": [14, 18, 25, 28, 29, 34, 35, 37, 41, 44, 49, 52, 54, 54, 55, 56, 59, 61, 62, 63, 64, 67, 67, 69, 75, 76, 78, 84, 89, 90, 128, 129, 131, 304, 305, 306, 311, 312, 339, 340, 342, 342, 352, 352, 355], "L": [19, 20, 24, 26, 28, 28, 33, 34, 37, 44, 51, 53, 54, 56, 57, 57, 58, 60, 64, 64, 65, 71, 71, 72, 74, 74, 75, 84, 87, 89, 128, 129, 131, 303, 304, 304, 310, 311, 339, 340, 340, 341, 353, 353, 354], "A": [20, 28, 28, 34, 34, 35, 40, 40, 40, 42, 42, 47, 52, 52, 53, 57, 57, 60, 60, 64, 66, 66, 69, 73, 76, 76, 76, 87, 87, 90, 127, 127, 134, 303, 306, 306, 307, 312, 339, 339, 341, 341, 352, 352, 355]}, "dispersion_cm-1": {"(ζ, 0, 0)": {"ζ = 0": [0, 0, 0, 29, 30, 31, 32, 34, 34, 50, 53, 54, 54, 55, 56, 59, 60, 61, 61, 62, 62, 68, 69, 70, 74, 79, 81, 85, 85, 88, 127, 128, 133, 304, 306, 306, 310, 313, 338, 338, 342, 345, 352, 354, 354], "ζ = 1/4*": [8, 14, 19, 24, 29, 33, 36, 37, 39, 46, 49, 52, 54, 55, 56, 58, 59, 62, 62, 63, 64, 66, 69, 69, 74, 78, 79, 84, 88, 89, 127, 129, 132, 304, 306, 306, 310, 313, 338, 339, 341, 344, 352, 352, 355], "ζ = 1/2": [14, 18, 25, 28, 29, 34, 35, 37, 41, 44, 49, 52, 54, 54, 55, 56, 59, 61, 62, 63, 64, 67, 67, 69, 75, 76, 78, 84, 89, 90, 128, 129, 131, 304, 305, 306, 311, 312, 339, 340, 342, 342, 352, 352, 355]}, "(ζ, ζ, 0)": {"ζ = 0": [0, 0, 0, 29, 30, 31, 32, 34, 34, 50, 53, 54, 54, 55, 56, 59, 60, 61, 61, 62, 62, 68, 69, 70, 74, 79, 81, 85, 85, 88, 127, 128, 133, 304, 306, 306, 310, 313, 338, 338, 342, 345, 352, 354, 354], "ζ = 1/3*": [20, 23, 23, 28, 28, 28, 38, 38, 40, 46, 46, 52, 54, 54, 55, 56, 58, 58, 64, 65, 65, 66, 67, 67, 76, 77, 77, 83, 90, 90, 129, 129, 131, 305, 305, 305, 312, 312, 340, 340, 341, 341, 352, 352, 356], "ζ = 1/2": [14, 18, 25, 28, 29, 34, 35, 37, 41, 44, 49, 52, 54, 54, 55, 56, 59, 61, 62, 63, 64, 67, 67, 69, 75, 76, 78, 84, 89, 90, 128, 129, 131, 304, 305, 306, 311, 312, 339, 340, 342, 342, 352, 352, 355]}, "(0, 0, ζ)": {"ζ = 0": [0, 0, 0, 29, 29, 31, 32, 34, 34, 50, 53, 53, 54, 55, 55, 59, 59, 61, 61, 62, 62, 69, 69, 74, 74, 79, 81, 85, 85, 88, 127, 127, 137, 304, 306, 306, 307, 313, 338, 338, 342, 342, 352, 352, 357], "ζ = 1/4*": [19, 19, 25, 26, 31, 31, 35, 37, 37, 47, 47, 49, 54, 55, 55, 57, 57, 61, 61, 62, 65, 70, 70, 73, 73, 76, 79, 86, 86, 89, 127, 127, 136, 303, 306, 306, 307, 313, 338, 338, 341, 341, 352, 352, 356], "ζ = 1/2": [20, 28, 28, 34, 34, 35, 40, 40, 40, 42, 42, 47, 52, 52, 53, 57, 57, 60, 60, 64, 66, 66, 69, 73, 76, 76, 76, 87, 87, 90, 127, 127, 134, 303, 306, 306, 307, 312, 339, 339, 341, 341, 352, 352, 355]}}, "density_of_states": {"bin_width_cm-1": 20, "percent_of_modes": [3, 16, 19, 21, 7, 0, 7, 0, 0, 0, 0, 0, 0, 0, 0, 11, 4, 11]}, "mean_frequency_cm-1": 133, "mean_frequency_by_element_cm-1": {"Cs": 56, "Au": 76, "S": 262}, "debye_temperature_of_the_mean_frequency_K": 255, "widest_gap_cm-1": 166, "branch_groups": [{"branches": 30, "range_cm-1": [0, 90], "kinetic_energy_percent": {"Au": 54, "Cs": 40}}, {"branches": 3, "range_cm-1": [127, 137], "kinetic_energy_percent": {"S": 85, "Au": 12}}, {"branches": 5, "range_cm-1": [303, 313], "kinetic_energy_percent": {"S": 88, "Au": 12}}, {"branches": 4, "range_cm-1": [338, 345], "kinetic_energy_percent": {"S": 87, "Au": 13}}, {"branches": 3, "range_cm-1": [351, 357], "kinetic_energy_percent": {"S": 93}}], "zero_point_energy_meV_per_atom": 24.7, "vibrational_free_energy_meV_per_atom": {"50 K": 22, "100 K": 12, "200 K": -20, "298 K": -64, "600 K": -241, "1000 K": -535}, "vibrational_entropy_J_per_K_mol_atoms": {"50 K": 12.7, "100 K": 23.9, "200 K": 38.0, "298 K": 47.2, "600 K": 64.1, "1000 K": 76.7}, "isochoric_heat_capacity_J_per_K_mol_atoms": {"50 K": 14.0, "100 K": 18.3, "200 K": 22.2, "298 K": 23.5, "600 K": 24.6, "1000 K": 24.8}, "isochoric_specific_heat_at_298_K_J_per_g_K": 0.188, "mean_on_site_force_constant_N_per_m": {"Cs": 28, "Au": 131, "S": 153}, "rms_displacement_along_one_axis_at_298_K_Å": {"Cs": 0.181, "Au": 0.163, "S": 0.181}, "rms_displacement_along_one_axis_at_0_K_Å": {"Cs": 0.052, "Au": 0.043, "S": 0.06}, "rms_displacement_by_axis_at_298_K_Å": {"Cs": {"c": 0.17, "perpendicular to c": 0.186}, "Au": {"c": 0.173, "perpendicular to c": 0.157}, "S": {"c": 0.191, "perpendicular to c": 0.175}}}, "structure": {"cell": {"a": 10.245, "c": 5.195}, "sites": [["Cs", "1a", 0, 0, 0], ["Cs", "3c", 0.3987, 0, 0.2852], ["Au", "6d", 0.1703, 0.7166, 0.7622], ["S", "2b", "1/3", "2/3", 0.9953], ["S", "3c", 0.7509, 0, 0.5215]], "relaxed_in": "r²SCAN+rVV10", "starting_structure": "a measured one from the Crystallography Open Database"}, "ground_state": {"method": "r²SCAN+rVV10", "program": "dft", "energy_above_hull_meV_per_atom": 0, "magnetic_order": "none"}, "notes_on_the_results": {"notes": ["The zone's boundary is listed only where a wave doubles the cell. The softest mode there has 70% of its kinetic energy on Au and 20% on Cs."]}, "run_times": {"this_property": ["r²SCAN+rVV10 single point (15 atoms, 48 k-points): 28 s on 4 vCPUs (AMD EPYC).", "r²SCAN+rVV10 single point, 75 runs: from 12 s (15 atoms, 48 k-points) to 42 s (30 atoms, 24 k-points) on 16 vCPUs, summing to 31 min.", "r²SCAN DFPT permittivity and Born charges with their ground state (15 atoms, 54 k-points, further k-points of its own for the field's response): 42 s on 16 vCPUs (AMD EPYC).", "phonopy, phonon spectrum and thermal properties from given force constants (15 atoms): 4 s on 4 vCPUs (AMD EPYC).", "phonopy, phonon density of states from given force constants (15 atoms): 3 s on 4 vCPUs (AMD EPYC).", "phonopy, phonon dispersion from given force constants (15 atoms): 2 s on 4 vCPUs (AMD EPYC).", "Together these used 8.5 vCPU-hours."]}}